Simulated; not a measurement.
{"formula": "NdAu2Al2", "space_group": "P4/nmm", "property": "relaxed structure and formation energy", "method": {"name": "r²SCAN", "program": "our DFT code", "known_error": "On compounds of trivalent lanthanides with 4f in the core in our tests, it missed measured volumes by 1.5% and five formation enthalpies by 0.1 eV per atom on average. Its competing phases and elements may have used one too. Put on one zero, their energies agreed within 0.13 meV per atom in nine of ten, but about one magnetic run in fifty ended in another state."}, "notes": ["A learned potential took the relaxation's first steps, and DFT finished it. No distortion of lower symmetry was looked for, except any that an order of spins or orbitals brings, so the crystal may be unstable against one.", "The values with spin–orbit coupling rest on a further run, with no atom moved. All the others leave it out. The coupling's change in the states at the Fermi level is from a coarse mesh of k-points, which in our tests left it up to 0.06 per eV per atom off.", "The hull is built from a list of measured and predicted phases of these elements, in the same method. Most of those were relaxed by a learned potential and then loosely by DFT, which in a few left the potential's cell as it was.", "The states at the Fermi level are averaged over about 0.1 eV.", "A label such as Au1 counts that element's sites, in the structure's order.", "The formation energy is relative to double hcp Nd, fcc Au and fcc Al.", "Our list of phases has no other structure of this formula, so none was compared.", "Nd is calculated as trivalent, with its 4f electrons held in the core, so their moment and levels are left out. Its PAW file is pslibrary's, regenerated with an added f projector that was set by agreement with VASP.", "Holding 4f in the core leaves false steps in formation energy from one lanthanide to the next. The energy above the hull mostly cancels these steps. A frozen 4f shell overstates the lanthanides' contraction. In our r²SCAN tests against measured cells, insulators' volumes were typically 2% too large with Pr or Nd and 1 to 2% too small with Dy to Tm, against 0.5% too large with Y, La or Lu.", "Its values with spin–orbit coupling are our DFT code's without it, plus the changes that VASP finds in r²SCAN, since our DFT code can't add it with our PAW files that hold 4f electrons in the core."], "structure": {"origin_choice": 2, "cell": {"a": 4.394, "c": 10.445}, "sites": [["Nd", "2c", 0.25, 0.25, 0.2493], ["Au", "2a", 0.75, 0.25, 0], ["Au", "2c", 0.25, 0.25, 0.6303], ["Al", "2b", 0.75, 0.25, 0.5], ["Al", "2c", 0.25, 0.25, 0.8695]], "relaxed_in": "r²SCAN", "before_relaxation": {"source": "a calculated one from the Materials Project", "space_group": "P4/nmm", "origin_choice": 2, "cell": {"a": 4.387, "c": 10.468}, "sites": [["Nd", "2c", 0.25, 0.25, 0.2487], ["Au", "2a", 0.75, 0.25, 0], ["Au", "2c", 0.25, 0.25, 0.6297], ["Al", "2b", 0.75, 0.25, 0.5], ["Al", "2c", 0.25, 0.25, 0.8688]]}}, "values": {"formation_energy_eV_per_atom": -0.821, "energy_above_hull_meV_per_atom": 0, "band_gap_eV": 0.0, "states_at_fermi_level_per_eV_per_atom": 0.46, "unenhanced_sommerfeld_coefficient_mJ_per_K2_per_mol_of_atoms": 1.08, "density_g_per_cm3": 9.75, "volume_Å3_per_atom": 20.17, "magnetic_order_without_4f_moments": "none", "formation_energy_with_spin_orbit_eV_per_atom": -0.824, "band_gap_with_spin_orbit_eV": 0.0, "states_at_fermi_level_with_spin_orbit_per_eV_per_atom": 0.44, "dimensions_of_bonding": 3, "is_polar": false, "nearest_neighbours_Å": {"Au–Al": 2.5, "Nd–Al": 3.35}, "neighbours": {"Nd": "8 Al (4 at 3.35 and 4 at 3.42 Å) and 8 Au (4 at 3.35 and 4 at 3.41 Å)", "Au1": "4 Al at 2.59 Å, 4 Au at 3.11 Å and 4 Nd at 3.41 Å [distorted cuboctahedron]", "Au2": "5 Al (1 at 2.50 and 4 at 2.58 Å) and 4 Nd at 3.35 Å", "Al1": "4 Au at 2.58 Å, 4 Al at 3.11 Å and 4 Nd at 3.42 Å [distorted cuboctahedron]", "Al2": "5 Au (1 at 2.50 and 4 at 2.59 Å) and 4 Nd at 3.35 Å"}, "lowest_mixture_of_other_formulas": [{"formula": "Nd2Au3Al5", "space_group": "Ibam", "share_of_atoms": 0.609, "formation_energy_eV_per_atom": -0.769, "structure_is_from": "OQMD"}, {"formula": "Nd3Au8Al3", "space_group": "C2/m", "share_of_atoms": 0.365, "formation_energy_eV_per_atom": -0.773, "structure_is_from": "Alexandria"}, {"formula": "AuAl2", "space_group": "Fm-3m", "share_of_atoms": 0.026, "formation_energy_eV_per_atom": -0.483, "structure_is_from": "the Materials Project"}], "energy_above_that_mixture_meV_per_atom": -58}, "notes_on_the_results": {"notes": ["The relaxed crystal is itself among the listed phases, one from the Materials Project, and the Materials Project or the COD lists a sample in its space group.", "No lower state came from starting with parallel or opposed spins."]}, "run_times": {"relaxation_and_ground_state": ["The learned potential PET-OMat, first guess at the structure, which DFT may not use (10 atoms): 9 s on 4 vCPUs (AMD EPYC).", "Our DFT code, r²SCAN single point, 8 runs (10 atoms): from 7 s (192 k-points, light settings) to 27 s (192 k-points, spin-polarised, light settings) on 4 vCPUs (AMD EPYC), summing to 1.9 min.", "Our DFT code, r²SCAN single point, 4 runs (20 atoms, spin-polarised, light settings): from 12 s (98 k-points) to 19 s (96 k-points) on 16 vCPUs (AMD EPYC), summing to 61 s.", "Our DFT code, r²SCAN relaxation, 2 runs (10 atoms): 8 s (196 k-points, 5 steps) and 9 s (432 k-points, 4 steps) on 16 vCPUs (AMD EPYC).", "Our DFT code, r²SCAN single point with band energies (10 atoms, 256 k-points, bands at 115 k-points): 11 s on 16 vCPUs (AMD EPYC)."]}}